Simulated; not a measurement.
{"formula": "BaSn2Te3", "space_group": "P-3m1", "property": "electronic permittivity and Born charges", "method": {"name": "HSE06 perturbation theory, with the ions held, on the structure from r²SCAN+rVV10", "program": "dft", "known_error": "In our tests of HSE06 on 19 crystals without moments, the electronic permittivity was typically 2% from the measured one, and at worst 35% too low."}, "notes": ["The indices and the reflectance, at normal incidence, hold well below the gap and above the vibrations, and the polarisability is by Clausius and Mossotti's relation. A single permittivity is a mean over directions, and the single index and the reflectance follow from the mean electronic permittivity. The principal indices are listed lowest first, and the birefringence is their spread.", "Tensors have x along a and y in the plane of a and b, and a Born tensor is that of the atom at its site's listed position, with a row for each direction of the field. An element's sites are numbered in the structure's order.", "The structure's stability wasn't tested in HSE06.", "The values leave out spin–orbit coupling.", "The remaining notes are on the crystal's structure and ground state.", "Without spin–orbit coupling, a narrow gap in r²SCAN+rVV10 of a compound of Sb, Te, Hg or Tl can be too wide as well as too narrow.", "With spin–orbit coupling a gap in r²SCAN+rVV10 is usually too narrow, so it needn't be nearer the real one than the gap without."], "caution": "Some of these results are doubtful; see the notes after them.", "values": {"electronic_permittivity": 14.1, "refractive_index": 3.76, "principal_refractive_indices": [3.36, 3.945, 3.945], "birefringence": 0.585, "reflectance_below_the_gap": 0.336, "electronic_polarisability_Å3_per_formula_unit": 41.5, "electronic_permittivity_tensor": [[15.6, 0, 0], [0, 15.6, 0], [0, 0, 11.3]], "born_charges_e": [{"site": "Ba", "mean": 2.85, "tensor": [[2.01, 0, 0], [0, 2.01, 0], [0, 0, 4.53]]}, {"site": "Sn", "mean": 4.83, "tensor": [[5.75, 0, 0], [0, 5.75, 0], [0, 0, 2.99]]}, {"site": "Te1", "mean": -4.34, "tensor": [[-5.27, 0, 0], [0, -5.27, 0], [0, 0, -2.49]]}, {"site": "Te2", "mean": -4.09, "tensor": [[-4.12, 0, 0], [0, -4.12, 0], [0, 0, -4.01]]}]}, "structure": {"cell": {"a": 4.63, "c": 11.501}, "sites": [["Ba", "1a", 0, 0, 0], ["Sn", "2d", "1/3", "2/3", 0.3456], ["Te", "1b", 0, 0, 0.5], ["Te", "2d", "1/3", "2/3", 0.8107]], "relaxed_in": "r²SCAN+rVV10", "starting_structure": "a calculated one from the Open Quantum Materials Database"}, "ground_state": {"method": "r²SCAN+rVV10", "program": "dft", "energy_above_hull_meV_per_atom": 62, "magnetic_order": "none"}, "notes_on_the_results": {"notes": ["Where the gap without exact exchange is narrow or closed, as it is here, HSE06's electronic permittivity can be far off."]}, "run_times": {"this_property": ["HSE06 single point (6 atoms, 50 k-points): 12 s on 16 vCPUs (Intel Xeon).", "HSE06 DFPT permittivity and Born charges with their ground state (6 atoms, 50 k-points, 256-point k-mesh for the field's response in a reduced basis, 1,176-point k-mesh for the sum of the electric susceptibility, 9-point k-mesh for the exact exchange in that response): 17 min on 32 vCPUs (Intel Xeon).", "Together these used 9.0 vCPU-hours."]}}